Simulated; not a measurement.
{"formula": "Pd5Pt2Cu5", "space_group": "C2/m", "property": "electric field gradients and quadrupole couplings", "method": {"name": "r²SCAN", "program": "our DFT code", "known_error": "These runs use's own PAW data, which differ from the ground state's."}, "notes": ["The gradients are for atoms at rest. Vzz is the tensor's principal value of largest size. A coupling is the size of eQVzz/h, for the isotope's tabulated quadrupole moment Q (Stone, IAEA, INDC(NDS)-0833, 2021). A site's number counts its element's sites in the structure's order.", "Spin–orbit coupling is left out, which can move the gradients at and beside Pt. In our tests it moved some heavy elements' by next to nothing, and Bi's in Bi₂Se₃ by over half.", "We haven't compared a gradient at Pt with measurement, so the known error doesn't cover it."], "caution": "Some of these results are doubtful; see the notes after them.", "values": {"sites": {"Pd1": {"Vzz_1e21_V_per_m2": -0.79, "asymmetry": 0.41, "isotope": "105Pd", "quadrupole_coupling_size_MHz": 12.7, "highest_NQR_line_MHz": 3.68}, "Pd2": {"Vzz_1e21_V_per_m2": 2.12, "asymmetry": 0.03, "isotope": "105Pd", "quadrupole_coupling_size_MHz": 33.9, "highest_NQR_line_MHz": 10.2}, "Pd3": {"Vzz_1e21_V_per_m2": -1.4, "asymmetry": 0.67, "isotope": "105Pd", "quadrupole_coupling_size_MHz": 22.3, "highest_NQR_line_MHz": 6.22}, "Pt": {"Vzz_1e21_V_per_m2": 1.57, "asymmetry": 0.65, "Vzz_axis": "at 45° to its shortest bond (to Cu)"}, "Cu1": {"Vzz_1e21_V_per_m2": 1.36, "asymmetry": 0.28, "isotope": "63Cu", "quadrupole_coupling_size_MHz": 7.22, "highest_NQR_line_MHz": 3.66}, "Cu2": {"Vzz_1e21_V_per_m2": 1.09, "asymmetry": 0.54, "isotope": "63Cu", "quadrupole_coupling_size_MHz": 5.82, "highest_NQR_line_MHz": 3.05}, "Cu3": {"Vzz_1e21_V_per_m2": -1.61, "asymmetry": 0.25, "isotope": "63Cu", "quadrupole_coupling_size_MHz": 8.58, "highest_NQR_line_MHz": 4.33}}}, "structure": {"cell": {"a": 11.552, "b": 3.709, "c": 8.558, "beta": 116.54}, "sites": [["Pd", "2a", 0, 0, 0], ["Pd", "4i", 0.0829, 0, 0.7543], ["Pd", "4i", 0.2451, 0, 0.2405], ["Pt", "4i", 0.1627, 0, 0.4963], ["Cu", "2d", 0, 0.5, 0.5], ["Cu", "4i", 0.3328, 0, 0.0018], ["Cu", "4i", 0.4171, 0, 0.7517]], "relaxed_in": "r²SCAN", "starting_structure": "a calculated one from the Alexandria database"}, "ground_state": {"method": "r²SCAN", "program": "our DFT code", "energy_above_hull_meV_per_atom": 36, "magnetic_order": "none"}, "notes_on_the_results": {"notes": ["At Pt, a coarser mesh of k-points changes the gradient by 6%.", "By Löwdin's projections in our DFT code, Pt's d orbitals hold 9.11 electrons, and dxy + dx²−y² − (dxz + dyz)/2 − dz² is +0.05, with z along the axis of Vzz. These counts move charge from anions to cations, so they compare only between sites with like neighbours, and to about 0.03 electron. A positive imbalance makes Vzz more positive, but uneven p orbitals, which aren't counted, often outweigh it.", "The gradient at Pd1, Pd2, Pd3 and Pt is what is left of large parts that cancel. In our repeats of gradients over 0.3 × 10²¹ V/m² that passed our other checks, our DFT code's and VASP's sizes differed by over a quarter at 3 of 36 sites of Pd.", "At Pd1, Pd2, Pd3, Cu1, Cu2 and Cu3, a coarser mesh of k-points may change the gradient by up to a quarter, or by 0.04 × 10²¹ V/m² where it is small."]}, "run_times": {"this_property": ["Our DFT code, r²SCAN single point with electric field gradients (12 atoms, 1,152 k-points): 1.9 min on 16 vCPUs (Intel Xeon).", "Our DFT code, r²SCAN single point with electric field gradients on a coarser k-mesh as a check (12 atoms, 525 k-points): 49 s on 4 vCPUs (Intel Xeon).", "Our DFT code, r²SCAN single point (12 atoms, 525 k-points): 23 s on 16 vCPUs (AMD EPYC).", "Together these used 40 vCPU-minutes."]}}